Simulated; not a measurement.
{"formula": "Sr2ZnAs", "space_group": "Amm2", "property": "optical response and colour of a metal", "method": {"name": "r²SCAN+rVV10", "program": "dft", "known_error": "In our tests on 21 metals, its reflectance near 633 nm missed the measured one by 4 percentage points in the median, but by 19 to 28 in copper, TiN and AuAl₂, and in an earlier test by 38 in VN."}, "notes": ["The spectrum is that of independent particles, without local fields or spin–orbit coupling. The free electrons' damping isn't calculated, but taken as 0.1 eV. The transitions between bands are smeared by 0.1 eV, and their lifetimes, which would smooth peaks and dips, are left out.", "A reflectance is a flat surface's at normal incidence, and the colour is that of its mirror reflection in daylight. They and ε are means over polarisations. The film is free-standing and has that mean ε, and the sunlight is AM1.5G. The sphere is far smaller than the wavelength, and a value for a range is a mean over photon energy. The dip is the lowest clear local minimum from 390 to 750 nm, and its place is only rough.", "The lowest plasmon is taken as the first energy at which ε₁ rises through zero with an ε₂ under 2, or under 5 if that zero is sharp. The strongest peak of energy loss can lie far higher. Over 8 eV ε₁ often grazes zero, so the plasmon can be many eV wide, and another zero could have counted. Its energy hasn't been tested against measurement."], "caution": "Some of these results are doubtful; see the notes after them.", "structure": {"cell": {"a": 4.376, "b": 4.525, "c": 11.588}, "sites": [["Sr", "2a", 0, 0, 0], ["Sr", "2b", 0.5, 0, 0.276], ["Zn", "2a", 0, 0, 0.7094], ["As", "2b", 0.5, 0, 0.5641]], "relaxed_in": "r²SCAN+rVV10", "starting_structure": "a calculated one from the Alexandria database"}, "values": {"unscreened_plasma_energy_of_free_electrons_eV": 2.34, "least_unscreened_plasma_energy_over_polarisations_eV": 0.98, "polarisation_of_plasmon_and_onset": "along b", "lowest_plasmon_eV": 11.82, "interband_onset_eV": null, "reflectance_percent": {"450 nm": 35, "550 nm": 42, "633 nm": 36, "650 nm": 35}, "permittivity_at_633_nm": {"ε1": 13, "ε2": 10}, "dip_in_reflectance": {"wavelength_nm": 420, "reflectance_percent": 31}, "interband_ε2": {"0.5 eV": 4.1, "0.75 eV": 4.7, "1 eV": 4.9, "1.25 eV": 4.0, "1.5 eV": 4.7, "2 eV": 11, "3 eV": 8.3, "5 eV": 5.7}, "colour_CIELAB": {"L*": 70, "a*": -4, "b*": 7, "C*": 8}, "sunlight_absorbed_by_an_opaque_piece_percent": 62, "daylight_through_a_10_nm_film_percent": 33, "width_of_hyperbolic_range_eV": 0.89, "absorption_of_a_small_sphere_in_water_um2_per_um3": {"400 to 700 nm": 14, "700 to 1350 nm": 8.3}, "mean_interband_ε2_from_800_to_2500_nm": 4.4}, "ground_state": {"method": "r²SCAN+rVV10", "program": "dft", "energy_above_hull_meV_per_atom": 114, "magnetic_order": "none"}, "notes_on_the_results": {"notes": ["The free electrons' plasma energy is 2.34 eV (1.0 along a, 3.8 along b and 1.0 along c). The plasmon is given for light polarised along b, where the crystal conducts best. That polarisation's ε₁ first rises through zero at 1.33 eV, but with an ε₂ of 2.2 that is too damped to count as a plasmon. With such a loss a zero counts only if its width is under a fifth of its energy, and this one's width is 0.29 eV, which depends on the assumed damping. The lowest zero that is sharp, or has little loss, is the plasmon at 11.82 eV.", "Up to 8 eV, the mean ε₂ of the transitions between bands has local peaks of 16 at 2.2 eV and 11 at 3.6 eV. For light polarised along b, the ε₂ of the transitions between bands is already over 1 at 0.3 eV, the lowest energy that is looked at, so no onset is given. A clear window, in which it stays under 1 just above the plasmon, is looked for only where the plasmon lies under 5 eV.", "At 633 nm, by axis, ε is 18 + 17i along a, 5.8 + 4.4i along b and 13 + 9.0i along c. Depending on the polarisation, it reflects 47% along a, 24% along b and 38% along c, a contrast of 24 points by the unrounded values.", "Between 0.5 and 5 eV, a small sphere of it in water absorbs with its most prominent peak at 1.15 eV, where its cross-section for each volume is 18 μm² per μm³ and ε is −3.3 + 2.4i for the polarisation that absorbs most. By 5 eV that cross-section has risen further, to 71. The sphere's plasmon needs ε₁ near −3.5 and a small ε₂.", "From 0.3 eV, the lowest energy that is looked at, to 1.19 eV the crystal is hyperbolic: ε₁ is negative for one polarisation and positive for another, and in both larger in size than ε₂. The loss matters least at 0.67 eV, where ε is 13 + 7.5i along a, −26 + 7.4i along b and 15 + 4.3i along c. Its upper end is set by the negative ε₁, and just beyond it ε is −2.3 + 2.3i along b.", "Its free electrons move almost only along one direction. Such a metal often opens a gap by a Peierls distortion, which needs a larger cell or less symmetry than the relaxation allows."]}, "run_times": {"this_property": ["r²SCAN+rVV10 single point with independent-particle optics (4 atoms, 576 k-points, 288-point k-mesh for the optics, 66 bands, k·p interpolation between the k-points): 33 s on 4 vCPUs (AMD EPYC)."]}}